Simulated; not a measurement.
{"formula": "Sr2Sb2O2Se3", "space_group": "C2/m", "property": "point defect", "of": {"defect": "F on O's site"}, "method": {"name": "r²SCAN supercell at one k-point, searched from several starting structures in PBEsol, relaxed in VASP, given its energies by single points in our DFT code, corrected for its size, and set against HSE06's band edges", "program": "VASP 6.6.1 for the supercells' structures, with our DFT code for their energies, our DFT code for the band edges and the permittivity, and pydefect 0.10.1 for the correction", "known_error": "Twenty donors' levels were 0.15 eV from measured ones on average, but the seven deeper than 0.1 eV were 0.4 off and the worst 1.4; formation energies were 0.5 eV off for Schottky and Frenkel pairs, nearly all in halides, and a like calculation of neutral oxygen vacancies was 0.8 eV off. All those tests but the oxygen vacancies' had VASP's energies for the supercells, and not our DFT code's. The cells weren't relaxed again in our DFT code, which would usually change the energies only slightly. A capture's relaxation and emission peak are more sensitive to that."}, "notes": ["The remaining notes are on the crystal's structure and ground state.", "A measured crystal that otherwise matches it is reported with a distortion to a lower symmetry, which the calculated one lacks."], "caution": "Some of these results are doubtful; see the notes after them.", "structure": {"cell": {"a": 13.394, "b": 4.036, "c": 9.561, "beta": 123.43}, "sites": [["Sr", "4i", 0.1021, 0, 0.3938], ["Sb", "4i", 0.3082, 0, 0.8553], ["O", "4i", 0.3137, 0, 0.6547], ["Se", "2a", 0, 0, 0], ["Se", "4i", 0.3686, 0, 0.2966]], "relaxed_in": "r²SCAN", "starting_structure": "a calculated one from the Alexandria database"}, "values": {"host_band_gap_eV": 1.16, "stable_charges": [1, 0, -1], "further_charges_may_be_stable": true, "transition_levels": [{"charges": "+1/0", "above_valence_band_eV": 0.79, "below_conduction_band_eV": 0.37}, {"charges": "0/-1", "above_valence_band_eV": 0.91, "below_conduction_band_eV": 0.25}], "formation_energy_with_fermi_level_at_valence_band_top_eV": {"+1": 0.42, "0": 1.22, "-1": 2.12}, "formation_energy_with_fermi_level_in_mid_gap_eV": 1.01, "growth_for_these_energies": {"favours_the_defect": "most", "chemical_potentials_from_elements_at_0_K_eV": {"F": -4.21, "O": -2.52}, "in_equilibrium_with": ["elemental Sb", "solid Sr₃Sb₄Se₉ (structure by analogy)", "solid SrF₂ from the Materials Project"]}, "unpaired_electrons": {"+1": 0, "0": 1, "-1": 0}, "capture_of_a_carrier": {"charge_before": 0, "captures": "hole", "zero_phonon_line_eV": 0.79, "relaxation_energy_eV": null, "mean_phonon_energy_meV": null, "huang_rhys_factor": null, "classical_barrier_to_nonradiative_capture_eV": null, "emission_peak_if_radiative_eV": null, "emission_width_at_300_K_eV": null}}, "ground_state": {"method": "r²SCAN", "program": "our DFT code", "energy_above_hull_meV_per_atom": 0, "magnetic_order": "none"}, "notes_on_the_results": {"notes": ["By its imaginary polar vibration the perfect crystal would distort at 0 K, and these numbers are for the undistorted form.", "Charges from +1 to −1 were calculated, in a supercell of 54 atoms whose images lie 10.1 Å apart. There, at one mean-value k-point, away from Γ, VASP relaxed eleven defect structures with PBEsol, and then, with r²SCAN, the best at each charge that the defect held. A relaxation stops, often at its first step in the second functional, once it is predicted to gain under 4 meV more in the first or 8 meV in the second, and that gain is counted. One that runs out of steps may have up to 50 meV left. The size correction (after Kumagai and Oba) uses a static permittivity taken as 9 to over 200 by axis. In our DFT code's perturbation theory with r²SCAN a polar vibration is imaginary, at 20i cm⁻¹, so the crystal has no static permittivity of its own, and that vibration is taken as real and very soft.", "Aligned by the mean electrostatic potential, HSE06's valence-band top lies 0.16 eV below r²SCAN's, and its conduction-band bottom 0.07 eV above r²SCAN's, whose gap is 0.93 eV with the supercell's settings. These values leave out spin–orbit coupling, which narrows the ground state's gap by 0.06 eV. Unless it is said below, a deep level stays put while those edges move, so its depth changes by that edge's shift.", "The formation energies and levels are from single points in our DFT code with r²SCAN, at the same k-point, on the structures that VASP relaxed: the perfect cell's and the defect's at charges of +1, 0 and −1. The elements' energies are our DFT code's too, as the chemical potentials are. The structures, the spins, the orbitals that decide which states count and the relaxation that follows a capture are VASP's. So are r²SCAN's own gap and band edges above.", "At a charge of −1 the electron has a wide orbital made of the band's own states, so that electron's energy is counted from the conduction-band bottom, and moves with it from r²SCAN to HSE06.", "At a charge of +1, it has 3 Sr at 2.42 to 2.49 Å and 1 Sb at 2.67 Å, where O had 1 Sb at 1.96 Å and 3 Sr at 2.48 to 2.54 Å. At a charge of 0, with one unpaired electron and 63% of the atoms' spin on one Sb, it has 3 Sr at 2.36 to 2.43 Å, where O had 1 Sb at 1.96 Å and 3 Sr at 2.48 to 2.54 Å (of which 1 Sb is now 2.97 Å away), and lies 0.4 Å off the site. At a charge of −1, it has 3 Sr at 2.35 to 2.41 Å, where O had 1 Sb at 1.96 Å and 3 Sr at 2.48 to 2.54 Å (of which 1 Sb is now 3.30 Å away), and lies 0.4 Å off the site, and one Sb atom has moved 1.1 Å away from the defect's site.", "At a charge of 0 the defect can capture a hole from the valence-band top, which frees 0.79 eV. The energy that the atoms then give to phonons is uncertain, since before they move the captured carrier may lie partly in a band, so it isn't given, and nor is what follows from it. Any error in HSE06's gap passes into these energies.", "At a charge of −1 the extra electrons spread widely from each of the search's usual starting structures that settled in PBEsol, whose conduction band lies too low. So three distorted starting structures were relaxed again at a k-point where that band lies 0.60 eV higher. None gave a settled structure with those electrons localised in the gap. A DX centre isn't ruled out.", "F₂ and O₂ are taken as no richer than at 1000 K and 1 bar, and all else is at 0 K. The supercell's shape and volume were held, and the strain around this F reaches its images, so the formation energies may be too high or too low.", "The charge 0 is stable by only 0.06 eV, which is within this method's error, so it may not be stable at all. Only the nearest neighbours are listed, so longer bonds may be left out.", "The remaining notes are on the crystal's structure and ground state.", "Without spin–orbit coupling, a narrow gap in r²SCAN of a compound of Sb, Te, Hg or Tl can be too wide as well as too narrow."]}, "run_times": {"this_property": ["Our DFT code, r²SCAN single point (9 atoms, 48 k-points): 8 s on 4 vCPUs (Intel Xeon).", "Our DFT code, HSE06 single point with band energies (9 atoms, 81 k-points, bands at 6 k-points): 87 s on 16 vCPUs (AMD EPYC).", "Our DFT code, r²SCAN single point with band energies (9 atoms, 108 k-points, bands at 4 k-points): 9 s on 4 vCPUs (AMD EPYC).", "Our DFT code, r²SCAN DFPT Γ-point phonons, permittivity and Born charges with their ground state (9 atoms, 108 k-points, 375-point k-mesh for the density and further k-points of its own for the field's response): 7.3 min on 16 vCPUs (Intel Xeon).", "Our DFT code, r²SCAN DFPT Γ-point phonons with their ground state (9 atoms, 432 k-points): 4.2 min on 16 vCPUs (Intel Xeon).", "pydefect, finite-size charge corrections, 12 runs: 3 to 4 s each on 4 vCPUs (AMD EPYC), summing to 43 s.", "Our DFT code, r²SCAN single point, 4 runs (54 atoms, 1 k-point): from 29 s (charged cell) to 2.7 min (spin-polarised) on 4 vCPUs (Intel Xeon), summing to 5.2 min.", "Its runs, timed or not, include those on the perfect crystal, and any on an element, but not those behind its hull of competing phases."]}}